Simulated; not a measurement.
{"formula": "Cu3PSe3S", "space_group": "Cm", "property": "second-order optical susceptibility", "method": {"name": "r²SCAN perturbation theory to third order, for the electrons at low frequency with the ions held", "program": "The DFT code, with our own scripts for the figures over directions", "known_error": "The error of these figures isn't known, since our tests against measurement counted no such run."}, "notes": ["The response has local fields but no excitons, and keeps r²SCAN's own gap, which is about 0.5 eV on its k-mesh, though a mesh can miss the band edges.", "Copper's filled 3d levels lie too high in r²SCAN, which often makes the gap far too narrow, so the electrons' response may be several times too large.", "The remaining notes are on the crystal's structure and ground state.", "r²SCAN puts Cu's and Ag's filled d levels too high, so such a compound's gap is typically 0.6 to 1.1 eV too narrow, and can close."], "caution": "Some of these results are doubtful; see the notes after them.", "structure": {"cell": {"a": 7.631, "b": 7.695, "c": 6.525, "beta": 125.21}, "sites": [["Cu", "2a", 0, 0, 0], ["Cu", "4b", 0.0215, 0.2646, 0.5257], ["P", "2a", 0.5215, 0, 0.0083], ["Se", "2a", 0.1551, 0, 0.7593], ["Se", "4b", 0.1388, 0.2603, 0.2568], ["S", "2a", 0.6315, 0, 0.7748]], "relaxed_in": "r²SCAN", "starting_structure": "a calculated one from the Open Quantum Materials Database"}, "values": {"powder_d_pm_per_V": null, "largest_d_with_pump_and_harmonic_polarised_alike_pm_per_V": null}, "ground_state": {"method": "r²SCAN", "program": "dft", "energy_above_hull_meV_per_atom": 11, "magnetic_order": "none"}, "notes_on_the_results": {"notes": ["This run failed a check, so its figures are only in these notes, as calculated, and aren't given as values. In r²SCAN the least direct gap is only 0.52 eV, which is too small for us to rely on a response of third order.", "d = χ⁽²⁾/2 in pm/V, with x along a, y along b and z normal to both: d₃₁ = −224, d₃₂ = +200, d₁₁ = +84.0, d₁₃ = −56.5, d₃₃ = −22.3, d₁₂ = −6.11, and symmetry gives the rest.", "Kurtz and Perry's root mean square over orientations, as for a powder, is 186 pm/V. With the pump and its harmonic polarised alike, d reaches 277 pm/V, at θ = 47° from z and φ = 0° from x.", "The electrons' refractive index at low frequency is 3.473 for light polarised at θ = 68° from z and φ = 180° from x; 3.551 along b; 3.638 at θ = 22° from z and φ = 0° from x (x lies along a, and z is normal to a and b). Miller's ratio, the powder's d over the cube of the mean susceptibility of 11.6, is 0.118 pm/V. The run bounds its own numerical error at 0.93 pm/V in an entry of d.", "The remaining notes are on the crystal's structure and ground state.", "The crystal lies 11 meV per atom above another structure of this formula, one from our own calculations in space group Pmn2_1."]}, "run_times": {"this_property": ["r²SCAN DFPT Raman tensors and χ⁽²⁾ with their ground state (8 atoms, 100 k-points, 800-point k-mesh for the density and further k-points of its own for the field's response): 26 min on 16 vCPUs (AMD EPYC)."]}}